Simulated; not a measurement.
{"formula": "Ca2LaTaO6", "space_group": "C2/m", "property": "band gap", "method": {"name": "HSE06, without phonons or spin–orbit coupling, but for the values that name the coupling", "program": "dft"}, "notes": ["HSE06's band edges were sought on its k-mesh, at points where the ground state's bands lie at or near their edges, and where its own levels pointed to a narrower gap. So a place that symmetry doesn't fix is usually taken from those bands, and is only rough.", "The change that spin–orbit coupling makes to the gap is from HSE06 made self-consistent with it.", "Coordinates of k are in the reciprocal axes of the conventional cell."], "structure": {"cell": {"a": 9.95, "b": 5.895, "c": 5.799, "beta": 122.85}, "sites": [["Ca", "4i", 0.2468, 0, 0.7098], ["La", "2a", 0, 0, 0], ["Ta", "2d", 0, 0.5, 0.5], ["O", "4i", 0.284, 0, 0.1438], ["O", "8j", 0.0795, 0.2648, 0.356]], "relaxed_in": "r²SCAN", "starting_structure": "a calculated one from the Open Quantum Materials Database"}, "values": {"band_gap_eV": 4.94, "gap_type": "indirect", "valence_top_at": "near k = (0.19, 0, −0.52)", "conduction_bottom_at": "Γ", "least_direct_gap_eV": 5.14, "least_direct_gap_at": "Γ", "band_gap_with_spin_orbit_eV": 4.92, "least_direct_gap_with_spin_orbit_eV": 5.13}, "ground_state": {"method": "r²SCAN", "program": "dft", "energy_above_hull_meV_per_atom": 107, "band_gap_eV": 3.94, "band_gap_with_spin_orbit_eV": 3.93, "magnetic_order": "none"}, "notes_on_the_results": {"notes": ["The remaining notes are on the crystal's structure and ground state.", "The crystal lies 107 meV per atom above another structure of this formula, one from the Materials Project in space group Pc."], "on_the_method": {"known_error": "In our tests on 35 oxides of early transition metals to which it gave over 4 eV, HSE06's gap was always wider than the measured one, mostly an edge of absorption, by 1.0 eV on average."}}, "run_times": {"this_property": ["HSE06 single point with band energies, 2 runs (10 atoms): 12 s (3×3×3 k-mesh, bands at 1 k-point) and 15 s (48 k-points, bands at 5 k-points) on 16 vCPUs (Intel Xeon).", "HSE06+SOC single point with band energies (10 atoms, 3×3×3 k-mesh, bands at 1 k-point): 71 s on 16 vCPUs (Intel Xeon).", "Together these used 26 vCPU-minutes."]}}